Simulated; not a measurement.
{"material": "amorphous SiO₂/largely crystalline HfO₂ with an oxide layer of 50% In and 50% Nb", "family": "dipole layers between amorphous silica and largely crystalline hafnia", "design": {"dopant": "Nb", "codopant": "In", "share": 50}, "added_cations_1e14_per_cm2": {"In": 3.63, "Nb": 3.63}, "method": "Learned potentials made this structure. NEP89 quenched the two films, and PET-MAD relaxed them, and then, with every mass set to 25 u, melted the middle of the stack at 5000 K, held it at 3200 K for 4.5 ps, cooled it to 1400 K in 9 ps and then to 100 K, and relaxed it. r²SCAN at 500 eV (PAW, Γ point, dipole correction) then relaxed it for up to 12 steps, towards 0.12 eV/Å. Atoms tagged 0 stayed where the potentials put them, and those tagged 2 moved as one body. The undoped stacks' and crystalline oxides' values were calculated beforehand in the DFT code, with the same PAW files. A threshold shift is the vacuum step of a blank, which is the same stack with a layer of HfO₂, less this stack's.", "check_against_measurements": "This method missed its check: for six elements, differences between mean shifts were 0.32 V off, where 0.25 was allowed and predicting no change gives 0.44. That supports a large change's direction, and not its size. The other quantities are unchecked. No measured shift was compared for In. No measured shift was compared for Nb.", "limits": "There is no silicon channel, gate metal or fixed charge, and the layer was put at the interface by hand. The potentials have no explicit long-range electrostatics. PET-MAD's energies favour large dipoles more than r²SCAN's do, so it probably exaggerates differences between layers. The slab's free faces can set its gap. The melt's height is fixed by an assumed volume for each oxide, which the added thickness mostly repeats.", "note": "This is one small glass. Its step scatters from glass to glass by 0.6 to 1.2 V, depending on the layer, so only the mean of many is a prediction. A state's shares are as the DFT code divides it among the atoms, and another division would give other shares.", "zero_of_the_shifts": "The blank only adds HfO₂ to HfO₂, which should shift nothing, yet its vacuum step lies 0.26 ± 0.05 V from that of the stack with no layer, for an unknown cause. So the zero of these shifts is unsure by about that much, and those from the blank were mostly more negative than the measured ones. This layer's mean shift is negative from the blank and positive from the stack with no layer, so the calculation doesn't show which way it moves a threshold.", "threshold_shift_of_all_cells_V": {"mean": -0.036, "standard_error": 0.068, "cells": 126, "mean_from_the_stack_with_no_layer": 0.229}, "r2SCAN": {"vacuum_step_hafnia_less_silica_eV": -1.61, "slab_gap_eV": 2.839, "highest_filled_state_shares": {"Si": 0.04, "O": 0.94, "Hf": 0.0, "Nb": 0.0, "In": 0.01}, "lowest_empty_state_shares": {"Si": 0.0, "O": 0.32, "Hf": 0.07, "Nb": 0.61, "In": 0.0}, "threshold_shift_V": 0.214, "largest_force_left_eV_per_angstrom": 0.231, "dopants": {"In": {"effective_coordination_number": 4.29, "oxygen_bond_angstrom": 2.087, "share_of_its_oxygens_on_Si": 0.53, "share_of_its_oxygens_on_Hf": 0.35}, "Nb": {"effective_coordination_number": 4.81, "oxygen_bond_angstrom": 1.928, "share_of_its_oxygens_on_Si": 0.11, "share_of_its_oxygens_on_Hf": 0.72}}, "Si_O_Si_bridges": 42, "oxygens_on_one_Si": 12, "O_O_bonds": 0}, "structure_from_the_learned_potentials": {"cell_angstrom": [10.5, 10.5, 29.0], "elements": "Si O O Si O O O O O O O O O O Si O O O O Si O Si O Si O O O Si O O Si O Si Si O O O O O Si O O Si Si Si Si Si O O O O O O Si Si O O O Si Si Si Si O O O O O O Si Si O O O O Hf O O Hf Hf O O Hf O O O O O Hf Hf O O Hf Hf O O Hf O O O O O Hf O O O Hf Hf Hf O O Hf O O O Hf O O O O O O O O Hf O Hf Hf Hf Hf O O O O O O O O Hf Hf Hf Hf O O O Nb O O O In O O O O Nb O O O Nb O O In O Nb O In In O O", "tags": "100111110011010010000000101011011001100100010100000110010011110011111001221221222221111112221121211121212221121212221122112211212111221212221111111111111111111111111111", "positions_angstrom": [[5.462, 5.073, 9.846], [6.033, 1.217, 6.212], [3.886, 8.082, 8.527], [7.832, 1.148, 14.567], [2.644, 2.156, 9.828], [10.449, 7.028, 11.71], [0.183, 0.15, 9.385], [7.011, 4.686, 10.257], [4.447, 2.524, 7.938], [1.002, 2.716, 5.175], [8.472, 4.349, 17.86], [9.039, 3.348, 9.279], [8.086, 0.843, 7.897], [1.5, 7.675, 9.679], [3.244, 1.565, 8.468], [6.092, 9.52, 7.744], [8.43, 0.126, 15.713], [9.304, 9.105, 7.946], [6.905, 5.936, 5.94], [1.547, 9.244, 5.778], [5.449, 5.414, 8.19], [9.769, 4.477, 8.407], [0.288, 3.91, 7.307], [2.596, 6.413, 5.902], [8.328, 0.536, 13.106], [10.462, 9.365, 5.499], [8.392, 10.467, 10.379], [6.982, 0.121, 6.914], [2.558, 3.084, 12.189], [1.945, 5.477, 11.339], [2.14, 1.703, 5.79], [6.019, 8.374, 18.25], [8.567, 7.534, 15.231], [4.805, 9.402, 8.715], [7.857, 9.764, 5.845], [9.316, 4.3, 11.734], [1.534, 8.204, 13.615], [8.753, 5.523, 7.717], [1.642, 5.239, 5.303], [3.632, 2.664, 11.045], [5.622, 3.816, 6.039], [9.032, 7.354, 5.883], [8.516, 5.862, 6.153], [8.655, 1.019, 11.623], [4.952, 2.414, 6.387], [0.714, 0.096, 10.941], [9.152, 8.893, 6.311], [4.192, 6.049, 5.882], [2.104, 0.169, 5.237], [2.278, 7.878, 5.196], [9.487, 4.816, 5.292], [4.572, 3.763, 10.347], [0.002, 9.542, 11.939], [5.515, 5.344, 6.554], [2.284, 7.912, 8.279], [4.936, 9.607, 10.326], [2.138, 6.531, 7.456], [2.01, 1.713, 7.426], [9.106, 10.432, 8.895], [0.12, 8.185, 12.86], [0.884, 6.428, 10.533], [8.224, 3.721, 10.682], [3.814, 0.082, 8.305], [1.738, 9.137, 7.382], [0.144, 5.361, 9.522], [10.354, 1.47, 11.526], [4.865, 6.208, 10.79], [4.821, 3.892, 13.39], [3.977, 10.311, 11.458], [0.465, 4.179, 5.717], [3.65, 2.209, 5.44], [0.853, 0.044, 15.964], [7.271, 10.092, 23.759], [2.023, 3.08, 23.776], [7.418, 8.34, 19.689], [2.023, 10.085, 23.764], [4.467, 6.577, 23.825], [9.588, 10.269, 17.237], [5.896, 3.081, 22.285], [9.711, 3.084, 23.822], [7.271, 3.088, 23.752], [0.651, 10.086, 22.292], [9.712, 6.588, 23.816], [3.291, 3.109, 19.382], [8.668, 1.56, 17.956], [3.47, 8.343, 18.236], [0.843, 6.7, 20.048], [4.858, 3.094, 18.03], [7.391, 4.753, 19.61], [2.023, 6.588, 23.775], [4.467, 3.075, 23.82], [0.653, 3.087, 22.301], [2.179, 4.877, 19.699], [5.802, 1.272, 18.187], [10.036, 4.835, 22.007], [4.706, 9.992, 18.481], [2.059, 8.333, 21.813], [3.144, 0.839, 17.808], [5.762, 4.851, 18.4], [3.489, 10.167, 20.03], [7.308, 8.335, 21.808], [2.119, 8.398, 19.738], [10.034, 8.337, 22.001], [8.642, 6.709, 19.16], [2.062, 4.838, 21.82], [8.566, 8.336, 23.39], [3.315, 1.328, 23.398], [7.399, 1.34, 19.568], [2.951, 1.215, 14.822], [7.309, 4.843, 21.804], [2.108, 1.24, 19.714], [4.466, 10.078, 23.823], [8.571, 9.826, 19.035], [9.712, 10.086, 23.815], [8.562, 1.336, 23.387], [7.306, 1.336, 21.801], [7.087, 8.189, 14.997], [6.212, 6.581, 20.147], [10.035, 1.339, 22.003], [4.78, 1.329, 22.001], [5.854, 3.395, 16.199], [6.154, 3.023, 20.033], [4.785, 4.832, 22.01], [3.315, 8.327, 23.398], [0.528, 4.887, 18.455], [4.735, 6.671, 18.483], [8.563, 4.835, 23.39], [4.721, 2.553, 14.726], [5.897, 10.081, 22.29], [0.668, 1.293, 18.189], [0.628, 8.454, 18.234], [8.5, 2.608, 14.791], [2.059, 1.34, 21.813], [4.783, 8.329, 22.007], [8.654, 3.066, 20.046], [7.273, 6.587, 23.769], [0.972, 10.094, 20.235], [0.654, 6.586, 22.298], [5.902, 6.582, 22.295], [3.318, 4.829, 23.403], [9.979, 3.048, 18.547], [6.192, 10.102, 20.14], [2.319, 10.395, 11.077], [3.394, 3.073, 16.464], [1.925, 1.513, 16.454], [5.079, 6.546, 16.452], [8.431, 5.947, 15.323], [4.136, 9.646, 12.871], [3.84, 5.492, 12.477], [6.205, 1.258, 14.524], [7.735, 2.297, 11.266], [4.219, 9.243, 15.775], [2.45, 5.05, 14.647], [5.244, 7.797, 15.145], [3.081, 5.35, 17.796], [9.174, 8.103, 16.701], [4.469, 7.008, 13.725], [1.916, 4.824, 16.296], [9.449, 8.032, 13.961], [3.392, 6.508, 20.031], [0.703, 3.667, 11.672], [4.472, 1.376, 11.524], [10.297, 6.813, 18.083], [0.817, 3.151, 16.419], [2.718, 9.646, 14.341], [7.77, 4.142, 15.878], [0.887, 3.021, 20.168], [0.655, 6.268, 16.427]]}, "structure_after_r2SCAN": {"cell_angstrom": [10.5, 10.5, 29.0], "elements": "Si O O Si O O O O O O O O O O Si O O O O Si O Si O Si O O O Si O O Si O Si Si O O O O O Si O O Si Si Si Si Si O O O O O O Si Si O O O Si Si Si Si O O O O O O Si Si O O O O Hf O O Hf Hf O O Hf O O O O O Hf Hf O O Hf Hf O O Hf O O O O O Hf O O O Hf Hf Hf O O Hf O O O Hf O O O O O O O O Hf O Hf Hf Hf Hf O O O O O O O O Hf Hf Hf Hf O O O Nb O O O In O O O O Nb O O O Nb O O In O Nb O In In O O", "tags": "100111110011010010000000101011011001100100010100000110010011110011111001221221222221111112221121211121212221121212221122112211212111221212221111111111111111111111111111", "positions_angstrom": [[5.454, 5.041, 9.808], [6.033, 1.217, 6.212], [3.886, 8.082, 8.527], [7.729, 1.114, 14.327], [2.695, 2.1, 9.865], [10.295, 7.046, 11.545], [0.217, 0.215, 9.311], [7.009, 4.72, 10.248], [4.447, 2.524, 7.938], [1.002, 2.716, 5.175], [8.237, 4.424, 17.317], [9.043, 3.35, 9.28], [8.086, 0.843, 7.897], [1.469, 7.719, 9.657], [3.244, 1.565, 8.468], [6.092, 9.52, 7.744], [8.346, 0.108, 15.456], [9.304, 9.105, 7.946], [6.905, 5.936, 5.94], [1.547, 9.244, 5.778], [5.449, 5.414, 8.19], [9.769, 4.477, 8.407], [0.288, 3.91, 7.307], [2.596, 6.413, 5.902], [8.306, 0.452, 12.937], [10.462, 9.365, 5.499], [8.418, 10.461, 10.302], [6.982, 0.121, 6.914], [2.545, 3.182, 12.125], [1.853, 5.517, 11.261], [2.14, 1.703, 5.79], [5.792, 8.458, 17.69], [8.324, 7.605, 14.86], [4.805, 9.402, 8.715], [7.857, 9.764, 5.845], [9.276, 4.305, 11.738], [1.467, 8.107, 13.408], [8.753, 5.523, 7.717], [1.642, 5.239, 5.303], [3.675, 2.683, 11.062], [5.622, 3.816, 6.039], [9.032, 7.354, 5.883], [8.516, 5.862, 6.153], [8.665, 1.031, 11.511], [4.952, 2.414, 6.387], [0.734, 0.14, 10.869], [9.152, 8.893, 6.311], [4.192, 6.049, 5.882], [2.104, 0.169, 5.237], [2.278, 7.878, 5.196], [9.487, 4.816, 5.292], [4.644, 3.667, 10.259], [-0.003, 9.568, 11.81], [5.515, 5.344, 6.554], [2.284, 7.912, 8.279], [4.915, 9.658, 10.347], [2.138, 6.531, 7.456], [2.01, 1.713, 7.426], [9.141, 10.452, 8.844], [0.041, 8.186, 12.677], [0.82, 6.462, 10.453], [8.203, 3.74, 10.664], [3.814, 0.082, 8.305], [1.738, 9.137, 7.382], [0.128, 5.372, 9.47], [10.358, 1.501, 11.455], [4.757, 6.171, 10.662], [4.871, 3.861, 13.004], [3.958, 10.292, 11.517], [0.465, 4.179, 5.717], [3.65, 2.209, 5.44], [0.816, 0.06, 15.529], [7.03, 10.176, 23.189], [1.782, 3.164, 23.206], [7.156, 8.422, 19.139], [1.782, 10.169, 23.194], [4.225, 6.661, 23.255], [9.537, 10.288, 16.929], [5.654, 3.165, 21.715], [9.469, 3.168, 23.252], [7.029, 3.172, 23.182], [0.409, 10.17, 21.722], [9.471, 6.672, 23.246], [3.068, 3.234, 18.856], [8.534, 1.563, 17.585], [3.198, 8.367, 17.655], [0.595, 6.785, 19.476], [4.654, 3.108, 17.504], [7.134, 4.862, 19.041], [1.782, 6.672, 23.205], [4.225, 3.159, 23.25], [0.411, 3.171, 21.731], [1.967, 4.966, 19.145], [5.631, 1.304, 17.629], [9.794, 4.919, 21.437], [4.443, 10.043, 17.685], [1.818, 8.417, 21.242], [3.011, 1.118, 17.259], [5.516, 4.929, 17.798], [3.249, 10.237, 19.334], [7.066, 8.419, 21.237], [1.911, 8.508, 19.169], [9.793, 8.421, 21.431], [8.41, 6.719, 18.688], [1.821, 4.922, 21.249], [8.324, 8.42, 22.819], [3.074, 1.412, 22.828], [7.142, 1.382, 19.057], [2.713, 1.305, 14.292], [7.068, 4.927, 21.233], [1.932, 1.344, 19.152], [4.225, 10.162, 23.253], [8.423, 9.831, 18.606], [9.471, 10.17, 23.245], [8.321, 1.42, 22.816], [7.065, 1.42, 21.231], [6.927, 8.402, 14.573], [5.96, 6.656, 19.578], [9.793, 1.423, 21.432], [4.538, 1.413, 21.431], [5.641, 3.36, 15.707], [5.894, 3.09, 19.447], [4.543, 4.916, 21.44], [3.074, 8.411, 22.828], [0.32, 4.954, 17.89], [4.503, 6.754, 17.892], [8.321, 4.919, 22.82], [4.592, 2.432, 14.208], [5.655, 10.165, 21.72], [0.518, 1.481, 17.589], [0.408, 8.542, 17.692], [8.35, 2.598, 14.499], [1.818, 1.424, 21.243], [4.542, 8.413, 21.437], [8.394, 3.21, 19.548], [7.031, 6.671, 23.199], [0.73, 10.221, 19.639], [0.412, 6.67, 21.728], [5.66, 6.666, 21.725], [3.077, 4.913, 22.833], [9.704, 3.15, 18.076], [5.992, 10.168, 19.603], [2.324, 10.39, 11.099], [3.18, 3.206, 15.873], [1.738, 1.75, 15.904], [4.806, 6.857, 15.865], [8.071, 6.036, 14.804], [4.075, 9.614, 12.953], [3.713, 5.496, 12.336], [6.106, 1.148, 14.232], [7.714, 2.298, 11.203], [4.088, 9.554, 15.59], [2.344, 5.255, 14.116], [5.077, 8.145, 14.594], [2.839, 5.461, 17.227], [8.879, 8.069, 16.368], [4.516, 7.12, 13.25], [1.698, 4.997, 15.734], [9.342, 8.134, 13.732], [3.155, 6.593, 19.473], [0.672, 3.72, 11.629], [4.406, 1.38, 11.73], [10.051, 6.862, 17.607], [0.624, 3.328, 15.711], [2.37, 9.695, 14.246], [7.492, 4.21, 15.342], [0.65, 3.108, 19.625], [0.386, 6.367, 15.889]]}, "run_times": ["melt and quench of 2 cells with the learned potential PET-MAD, 64 runs (168 atoms): 4,223 to 6,777 s each on 4 vCPUs (AMD EPYC).", "r²SCAN relaxation, 127 runs (168 atoms): 143 to 1,041 s each on 16 vCPUs (AMD EPYC, Intel Xeon).", "HSE06 single point, 4 runs (168 atoms): 606 to 761 s each on 16 vCPUs (AMD EPYC, Intel Xeon)."]}